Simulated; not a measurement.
{"formula": "BaRuTeO6", "space_group": "P312", "property": "a calculation that gave no result", "of": {"calculation": "magnetocrystalline anisotropy", "settings": {"functional": "r2SCAN", "self-consistent": false}}, "method": {"name": "magnetocrystalline anisotropy, for the crystal as relaxed in r²SCAN", "program": "dft"}, "notes": ["The remaining notes are on the crystal's structure and ground state.", "The magnetic orders were compared without spin–orbit coupling, which is strong on Ru, and can change which is lowest.", "r²SCAN can choose the wrong magnetic order, or give one to a crystal that really has none."], "caution": "The crystal's structure or ground state is in some doubt; see the notes after the results.", "structure": {"cell": {"a": 5.273, "c": 5.759}, "sites": [["Ba", "1a", 0, 0, 0], ["Ru", "1d", "1/3", "2/3", 0.5], ["Te", "1f", "2/3", "1/3", 0.5], ["O", "6l", 0.3905, 0.0066, 0.6917]], "relaxed_in": "r²SCAN", "starting_structure": "a calculated one, made by putting other elements into a structure from the Materials Project or the Crystallography Open Database and relaxing it with the learned potential PET-OMat"}, "ground_state": {"method": "r²SCAN", "program": "dft", "energy_above_hull_meV_per_atom": 0, "magnetic_order": "antiferromagnetic", "kind_of_order_is_decided_in_this_method": false}, "notes_on_the_results": {"notes": ["The anisotropy is not settled, since the spins' response to spin–orbit coupling could not be solved in second variation. Self-consistent runs, which don't need that response, weren't made.", "The remaining notes are on the crystal's structure and ground state.", "The magnetic order is undecided, since the lowest states are too close to rank with confidence.", "The gap depends on the order: in r²SCAN and on the same k-points, another state, with a net moment of 2.0 μB per formula unit, has a gap that is 0.09 eV narrower.", "Without a U, the gap in r²SCAN of a compound with moments on an open d shell can be several times too narrow."]}, "run_times": {"this_calculation": ["r²SCAN single point with force-theorem magnetic anisotropy, stopped by an error (18 atoms, 75 k-points, spin-polarised): 31 s on 16 vCPUs (AMD EPYC).", "r²SCAN single point (18 atoms, 75 k-points, spin-polarised): 22 s on 4 vCPUs (AMD EPYC).", "pymatgen, Ewald sums of magnetic dipoles: 1 s on 4 vCPUs (AMD EPYC).", "Together these used 9.8 vCPU-minutes."]}}